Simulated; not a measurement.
{"formula": "Mg7Al22O40", "space_group": "Cm", "property": "band gap under pressure", "method": {"name": "r²SCAN, from cells of slightly less and more volume with the shape and atoms relaxed, at 0 K", "program": "dft", "known_error": "In our tests of r²SCAN on nine mostly stiff crystals without moments, the gap's dE/d ln V was on average 1.0 eV from the measured one and its dE/dP 7 meV per GPa, though a soft crystal's error per GPa can be many times that."}, "notes": ["The remaining notes are on the crystal's structure and ground state.", "The gap in r²SCAN is typically 20 to 30% too narrow, by our tests."], "values": {"gap_slope_with_pressure_meV_per_GPa": 40.3, "gap_slope_with_log_volume_eV": -8.2, "least_direct_gap_slope_with_log_volume_eV": -8.15, "hydrostatic_bulk_modulus_GPa": 204}, "structure": {"cell": {"a": 9.82, "b": 5.678, "c": 23.395, "beta": 98.23}, "sites": [["Mg", "2a", 0, 0, 0], ["Mg", "2a", 0.0557, 0, 0.1555], ["Mg", "2a", 0.1253, 0, 0.8774], ["Mg", "2a", 0.2491, 0, 0.7523], ["Mg", "2a", 0.4055, 0, 0.2057], ["Mg", "2a", 0.6557, 0, 0.9549], ["Mg", "2a", 0.7177, 0, 0.6749], ["Al", "2a", 0.1438, 0, 0.3868], ["Al", "2a", 0.1829, 0, 0.5999], ["Al", "2a", 0.3281, 0, 0.9783], ["Al", "2a", 0.4617, 0, 0.3589], ["Al", "2a", 0.5039, 0, 0.5732], ["Al", "2a", 0.5293, 0, 0.08], ["Al", "2a", 0.5886, 0, 0.7994], ["Al", "2a", 0.7308, 0, 0.1802], ["Al", "2a", 0.8008, 0, 0.4087], ["Al", "2a", 0.853, 0, 0.5509], ["Al", "2a", 0.918, 0, 0.774], ["Al", "2a", 0.9313, 0, 0.2822], ["Al", "4b", 0.0751, 0.2511, 0.4801], ["Al", "4b", 0.1819, 0.2521, 0.2818], ["Al", "4b", 0.2797, 0.249, 0.0797], ["Al", "4b", 0.3724, 0.2452, 0.8781], ["Al", "4b", 0.4668, 0.2542, 0.6763], ["O", "2a", 0.0531, 0, 0.7219], ["O", "2a", 0.0862, 0, 0.242], ["O", "2a", 0.1587, 0, 0.5241], ["O", "2a", 0.196, 0, 0.0334], ["O", "2a", 0.2739, 0, 0.3307], ["O", "2a", 0.2851, 0, 0.835], ["O", "2a", 0.3772, 0, 0.1233], ["O", "2a", 0.3719, 0, 0.6268], ["O", "2a", 0.4621, 0, 0.9262], ["O", "2a", 0.4906, 0, 0.4329], ["O", "2a", 0.5584, 0, 0.7213], ["O", "2a", 0.6011, 0, 0.2359], ["O", "2a", 0.6645, 0, 0.5272], ["O", "2a", 0.6827, 0, 0.0396], ["O", "2a", 0.7746, 0, 0.8254], ["O", "2a", 0.7809, 0, 0.3285], ["O", "2a", 0.862, 0, 0.1298], ["O", "2a", 0.8755, 0, 0.6279], ["O", "2a", 0.9608, 0, 0.9163], ["O", "2a", 0.9872, 0, 0.4287], ["O", "4b", 0.0106, 0.2405, 0.8244], ["O", "4b", 0.0349, 0.2359, 0.3286], ["O", "4b", 0.1037, 0.2604, 0.626], ["O", "4b", 0.1392, 0.2774, 0.1298], ["O", "4b", 0.2119, 0.2508, 0.4273], ["O", "4b", 0.2424, 0.2292, 0.9293], ["O", "4b", 0.3236, 0.2777, 0.2362], ["O", "4b", 0.3335, 0.2712, 0.7236], ["O", "4b", 0.4231, 0.2243, 0.034], ["O", "4b", 0.4352, 0.248, 0.5275]], "relaxed_in": "r²SCAN", "starting_structure": "a calculated one from the Materials Project"}, "ground_state": {"method": "r²SCAN", "program": "dft", "energy_above_hull_meV_per_atom": 41, "band_gap_eV": 4.56, "magnetic_order": "none"}, "notes_on_the_results": {"notes": ["With 2% less and more volume (steps of 0.02 in ln V), and the shape and atoms relaxed, the pressure changes by +4.24 and −3.91 GPa, which is a bulk modulus of 204 GPa. Each 1% of volume changes a by 0.34%, b by 0.33% and c by 0.33%, and the angles too.", "The r²SCAN gap changes by +166 meV when squeezed and by −162 meV when stretched, so dE/d ln V is −8.20 eV and dE/dP is 40.3 meV per GPa.", "The least direct gap changes by +165 meV when squeezed and by −161 meV when stretched, so its dE/d ln V is −8.15 eV and its dE/dP is 40.0 meV per GPa."]}, "run_times": {"this_property": ["r²SCAN relaxation in a fixed cell, 7 runs (69 atoms, 64 k-points): from 62 s (2 steps) to 2.8 min (6 steps) on 16 vCPUs (AMD EPYC), summing to 12 min.", "r²SCAN single point with band energies, 3 runs (69 atoms, 16 k-points, bands at 26 k-points): 25 to 31 s each on 16 vCPUs (AMD EPYC), summing to 83 s.", "Together these used 3.6 vCPU-hours."]}}